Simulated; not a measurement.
{"formula": "Ga4Sb3As", "space_group": "P-43m", "property": "core-level binding energy in X-ray photoemission", "of": {"line": "Sb 3d5/2"}, "method": {"name": "HSE06 without the valence electrons' spin–orbit coupling, with a core electron taken out of one atom in a supercell of 32 atoms, and the valence electrons relaxed (ΔSCF)", "program": "dft", "known_error": "In our tests without moments, this calculation in HSE06 put 15 measured lines of elements past Ti too low by 0.4 to 2.8 eV, so only differences between one element's crystals should be set against measurements."}, "notes": ["The hole leaves the supercell charged. The DFT code adds 0.15 eV for its periodic images, with the electrons' permittivity of 15.0 that it gives in r²SCAN.", "Counted from the valence band's top, an energy tells as much of that top as of the atom's charge, and a spectrum that is counted from the Fermi level would lie higher.", "If the valence band's top is mainly of the p states of Sb, spin–orbit coupling would raise it, and the energy with it, by tenths of an eV.", "The energies are the calculation's own, with no measured line to set their scale. In the supercell, the DFT code's search for a lower state of the electrons was off. Satellites, vibrations and surfaces are left out.", "The remaining notes are on the crystal's structure and ground state.", "With spin–orbit coupling a gap in r²SCAN+rVV10 is usually too narrow, so it needn't be nearer the real one than the gap without."], "caution": "The crystal's structure or ground state is in some doubt; see the notes after the results.", "values": {"binding_energy_from_the_valence_band_top_eV": 524.92, "counted_from": "the valence band's top"}, "structure": {"cell": {"a": 5.993}, "sites": [["Ga", "4e", 0.241, 0.241, 0.241], ["Sb", "3c", 0, 0.5, 0.5], ["As", "1a", 0, 0, 0]], "relaxed_in": "r²SCAN+rVV10", "starting_structure": "an ordered model of a disordered alloy, made by putting other elements into a structure from the Materials Project or the Crystallography Open Database and relaxing it with the learned potential PET-OMat"}, "ground_state": {"method": "r²SCAN+rVV10", "program": "dft", "energy_above_hull_meV_per_atom": 24, "magnetic_order": "none"}, "notes_on_the_results": {"notes": ["The same calculation in plain r²SCAN gives 527.67 eV. Part of that difference is the core's own, and alike in all of the element's crystals.", "The remaining notes are on the crystal's structure and ground state.", "In r²SCAN+rVV10, a gap as narrow as this crystal's is often half the real one, or less."]}, "run_times": {"this_property": ["HSE06 single point (8 atoms, 32 k-points): 8 s on 16 vCPUs (AMD EPYC).", "r²SCAN DFPT permittivity and Born charges with their ground state (8 atoms, 256 k-points, 256-point k-mesh for the density and further k-points of its own for the field's response): 31 s on 16 vCPUs (AMD EPYC).", "pydefect, image-charge correction: 2 s on 4 vCPUs (AMD EPYC).", "HSE06 ΔSCF core-level binding energy from a ground state and a spin-polarised core-hole run (32 atoms, 2×2×2 k-mesh): 13 min on 16 vCPUs (AMD EPYC).", "r²SCAN+rVV10 single point (8 atoms, 32 k-points): 6 s on 4 vCPUs (AMD EPYC).", "r²SCAN single point (8 atoms, 32 k-points): 7 s on 4 vCPUs (AMD EPYC).", "r²SCAN ΔSCF core-level binding energy from a ground state and a spin-polarised core-hole run (32 atoms, 2×2×2 k-mesh): 25 s on 16 vCPUs (AMD EPYC).", "Together these used 3.8 vCPU-hours."]}}